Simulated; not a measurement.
{"formula": "Pb2MoO5", "space_group": "C2/m", "property": "elastic stiffness", "method": {"name": "r²SCAN, from the stresses under strains of about 1% with the atoms relaxed, at 0 K", "program": "dft", "known_error": "In our tests of r²SCAN on semiconductors and insulators without moments, the bulk modulus was typically 6% from the measured one (167 crystals), and the shear modulus 4%, mostly too high (57)."}, "notes": ["The constants are the independent ones, in Voigt's notation, with x along a and y in the plane of a and b.", "The first three moduli are a polycrystal's, as Hill's means of Reuss's and Voigt's bounds, and they give the sound speeds and the Debye temperature. The hydrostatic bulk modulus is a single crystal's, in the limit of zero pressure. The minimum conductivity is Cahill's estimate of what vibrations alone would carry in the same solid fully disordered, at high temperature, and isn't the crystal's.", "An elastically stable crystal can still have unstable vibrations.", "The values leave out spin–orbit coupling.", "The remaining notes are on the crystal's structure and ground state.", "In a wide-gap oxide of Ti, V, Nb, Ta, Mo or W, the gap in r²SCAN is typically 0 to 15% below the measured edge of absorption, by our tests."], "caution": "Some of these results are doubtful; see the notes after them.", "values": {"bulk_modulus_GPa": 35.0, "shear_modulus_GPa": 16.1, "young_modulus_GPa": 41.9, "poisson_ratio": 0.3, "elastically_stable": true, "elastic_constants_GPa": {"C11": 73.9, "C12": 32.4, "C13": 13.0, "C22": 78.8, "C23": 10.8, "C33": 62.6, "C44": 7.0, "C55": 21.3, "C66": 13.4, "C15": 3.4, "C25": 4.6, "C35": -15.9, "C46": 2.0}, "density_g_per_cm3": 7.01, "hydrostatic_bulk_modulus_GPa": 33.5, "bulk_modulus_bounds_GPa": [33.5, 36.4], "shear_modulus_bounds_GPa": [13.3, 18.9], "universal_anisotropy_index": 2.2, "bulk_over_shear_modulus": 2.17, "young_moduli_along_x_y_z_GPa": [58.5, 62.9, 46.6], "linear_compressibilities_along_x_y_z_per_TPa": [7.31, 7.04, 15.5], "longitudinal_sound_speed_km_per_s": 2.84, "transverse_sound_speed_km_per_s": 1.52, "mean_sound_speed_km_per_s": 1.69, "debye_temperature_K": 194, "minimum_lattice_thermal_conductivity_W_per_m_K": 0.49}, "measured": ["Measured: density 7.1 g/cm³ (single crystal)."], "structure": {"cell": {"a": 14.26, "b": 5.818, "c": 7.358, "beta": 113.52}, "sites": [["Pb", "4i", 0.0122, 0, 0.2545], ["Pb", "4i", 0.364, 0, 0.8868], ["Mo", "4i", 0.3312, 0, 0.3395], ["O", "4g", 0, 0.247, 0], ["O", "4i", 0.2008, 0, 0.3031], ["O", "4i", 0.4102, 0, 0.599], ["O", "8j", 0.1449, 0.2578, 0.7795]], "relaxed_in": "r²SCAN", "starting_structure": "a measured one from the Crystallography Open Database"}, "ground_state": {"method": "r²SCAN", "program": "dft", "energy_above_hull_meV_per_atom": 0, "magnetic_order": "none"}, "notes_on_the_results": {"notes": ["The crystal is so anisotropic that its polycrystal's shear modulus, and what follows from that, is only a rough guide."]}, "run_times": {"this_property": ["r²SCAN relaxation in a fixed cell for the elastic constants, 9 runs (16 atoms, 72 k-points): from 10 s (1 step) to 4.0 min (7 steps) on 4 vCPUs, summing to 9.6 min."]}}